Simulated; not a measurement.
{"formula": "CePt2", "space_group": "Fd-3m", "property": "relaxed structure and ground state", "method": {"name": "rev-vdW-DF2", "program": "VASP 6.6.1", "in_general": "The crystal is relaxed with density functional theory in VASP, a plane-wave PAW code, using rev-vdW-DF2, a nonlocal van der Waals functional, with spin. DFT starts from a learned potential's guess (PET-MAD or PET-OMat) where that lies near the starting structure, and from the starting structure too where the guess goes far. A few collinear magnetic orders are tried wherever a moment survives, and the relaxation keeps the starting symmetry unless such an order lowers it. All this is at 0 K, for perfectly ordered crystals, without zero-point energy, spin–orbit coupling or a Hubbard U. VASP gives the energies, forces and stresses, and our own optimiser moves the atoms and the cell, with the stress corrected for the finite cutoff.", "caveats": ["A partly filled f shell can have several states, which VASP didn't search, so this one may not be the lowest. We haven't tested this functional against measurements on such crystals."]}, "notes": ["Ce's 4f electrons are in the valence. Functionals often place such levels poorly, and we haven't tested rev-vdW-DF2 on them.", "A partly filled f shell can have several states, which VASP didn't search, so this one may not be the lowest. We haven't tested this functional against measurements on such crystals."], "caution": "Some of these results are doubtful; see the notes after them.", "values": {"volume_Å3_per_atom": 19.19, "density_g_per_cm3": 15.3, "formation_energy_eV_per_atom": -1.001, "band_gap_eV": 0.0, "magnetic_order": "antiferromagnetic", "net_spin_moment_μB_per_formula_unit": 0.0, "largest_atomic_spin_moment_μB": 0.69}, "structure": {"origin_choice": 2, "cell": {"a": 7.722}, "sites": [["Ce", "8a", 0.125, 0.125, 0.125], ["Pt", "16d", 0.5, 0.5, 0.5]], "relaxed_in": "rev-vdW-DF2", "starting_structure": "a calculated one from the Materials Project", "before_relaxation": {"space_group": "Fd-3m", "origin_choice": 2, "cell": {"a": 7.762}, "sites": [["Ce", "8a", 0.125, 0.125, 0.125], ["Pt", "16d", 0.5, 0.5, 0.5]]}}, "notes_on_the_results": {"notes": ["Relaxed CePt₂: space group Fd-3m, 6 atoms in the primitive cell, 19.19 Å³ per atom, 15.30 g/cm³", "Neighbours: Ce has 12 Pt at 3.20 Å and 4 Ce at 3.34 Å. Pt has 6 Pt at 2.73 Å and 6 Ce at 3.20 Å [icosahedron].", "Formation energy: −1.001 eV per atom, from fcc Ce (space group Fm-3m) and fcc Pt (space group Fm-3m).", "Magnetism: antiferromagnetic, with no net moment. Spins are opposed in 1/4 of the Ce–Ce pairs at 3.34 Å. The spins form (111) layers 1.1 to 3.3 Å apart, two up and two down. The moments within atomic spheres, whose radii are about 0.4 of each atom's shortest bond and so grow with it, are Ce ±0.69 μB. DFT often gives a metal weak moments that the real one lacks, so these may not be real.", "This is the lowest state found from seven collinear starts. On the structure relaxed from parallel spins, rougher runs with fewer k-points give the states these energies in meV per Ce, by the share of Ce–Ce pairs that are opposed: 3/4 at 3.34 Å and half at 5.45 Å (0.2 to 0.6 μB on Ce), −6.4; 2/3 at 5.45 Å (0.6 μB on only half of the Ce), −6.3; no moments, 0. The order that ends lowest has 1/4 at 3.34 Å and half at 5.45 Å opposed. With each relaxed and with the full k-points, this state lies 20 meV per Ce below the state without moments.", "This order shifts atoms by up to 0.01 Å, which is averaged out in the structure above.", "Band gap (rev-vdW-DF2): none, so it is a metal. The density of states at the Fermi level, averaged over about 0.1 eV, is 2.45 per eV per atom."]}, "run_times": {"this_calculation": ["VASP, rev-vdW-DF2 single point, 12 runs: from 2.0 min (6 atoms, 4×4×4 k-mesh, spin-polarised, light settings) to 2.2 h (12 atoms, 256 k-points, spin-polarised) on 16 vCPUs, summing to 3.6 h.", "The learned potential PET-OMat, finite-difference Hessian to precondition DFT's relaxation, 3 runs: from 7 s (6 atoms) to 14 s (12 atoms) on 4 vCPUs, summing to 31 s.", "VASP, rev-vdW-DF2 relaxation, 3 runs (3 steps): from 3.0 min (6 atoms, 6×6×6 k-mesh) to 66 min (12 atoms, 256 k-points, spin-polarised) on 16 vCPUs, summing to 73 min.", "VASP, rev-vdW-DF2 single point with band energies, 2 runs (12 atoms, 256 k-points, bands at 68 k-points, spin-polarised): 22 to 43 min each on 16 vCPUs (AMD EPYC).", "Together these used 95 vCPU-hours."]}}